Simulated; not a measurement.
{"formula": "Ca2ScNi7P3", "space_group": "I-4m2", "property": "optical response and colour of a metal", "method": {"name": "r²SCAN", "program": "dft", "known_error": "In our tests on 21 metals, its reflectance near 633 nm missed the measured one by 4 percentage points in the median, but by 19 to 28 in copper, TiN and AuAl₂, and in an earlier test by 38 in VN."}, "notes": ["The spectrum is that of independent particles, without local fields or spin–orbit coupling. The free electrons' damping isn't calculated, but taken as 0.1 eV. The transitions between bands are smeared by 0.1 eV, and their lifetimes, which would smooth peaks and dips, are left out.", "A reflectance is a flat surface's at normal incidence, and the colour is that of its mirror reflection in daylight. They and ε are means over polarisations. The film is free-standing and has that mean ε, and the sunlight is AM1.5G. The sphere is far smaller than the wavelength, and a value for a range is a mean over photon energy.", "The lowest plasmon is taken as the first energy at which ε₁ rises through zero with an ε₂ under 2, or under 5 if that zero is sharp. The strongest peak of energy loss can lie far higher. Over 8 eV ε₁ often grazes zero, so the plasmon can be many eV wide, and another zero could have counted. Its energy hasn't been tested against measurement."], "values": {"unscreened_plasma_energy_of_free_electrons_eV": 2.7, "least_unscreened_plasma_energy_over_polarisations_eV": 1.1, "polarisation_of_plasmon_and_onset": "across c", "lowest_plasmon_eV": 16.13, "interband_onset_eV": null, "reflectance_percent": {"450 nm": 48, "550 nm": 49, "633 nm": 54, "650 nm": 56}, "permittivity_at_633_nm": {"ε1": -3.4, "ε2": 15}, "interband_ε2": {"0.5 eV": 46, "0.75 eV": 55, "1 eV": 36, "1.25 eV": 29, "1.5 eV": 22, "2 eV": 14, "3 eV": 10, "5 eV": 6.6}, "plasmonic_quality_−ε1/ε2_at_633_nm": 0.22, "colour_CIELAB": {"L*": 76, "a*": 1, "b*": 2, "C*": 2}, "sunlight_absorbed_by_an_opaque_piece_percent": 44, "daylight_through_a_10_nm_film_percent": 30, "width_of_hyperbolic_range_eV": 0.04, "absorption_of_a_small_sphere_in_water_um2_per_um3": {"400 to 700 nm": 20, "700 to 1350 nm": 5.6}, "mean_interband_ε2_from_800_to_2500_nm": 38}, "structure": {"cell": {"a": 3.854, "c": 24.785}, "sites": [["Ca", "4e", 0, 0, 0.1641], ["Sc", "2a", 0, 0, 0], ["Ni", "2b", 0, 0, 0.5], ["Ni", "4e", 0, 0, 0.291], ["Ni", "4f", 0, 0.5, 0.0705], ["Ni", "4f", 0, 0.5, 0.5712], ["P", "2c", 0, 0.5, 0.25], ["P", "4e", 0, 0, 0.3814]], "relaxed_in": "r²SCAN", "starting_structure": "a calculated one, made by putting other elements into a structure from the Materials Project or the Crystallography Open Database and relaxing it with the learned potential PET-OMat"}, "ground_state": {"method": "r²SCAN", "program": "dft", "energy_above_hull_meV_per_atom": 40, "magnetic_order": "none"}, "notes_on_the_results": {"notes": ["The free electrons' plasma energy is 2.70 eV (3.2 across c and 1.1 along c). The plasmon is given for light polarised across c, where the crystal conducts best. That polarisation's ε₁ first rises through zero at 1.14 eV, but with an ε₂ of 27 that is too damped to count as a plasmon. The lowest zero that is sharp, or has little loss, is the plasmon at 16.13 eV.", "Up to 8 eV, the mean ε₂ of the transitions between bands has local peaks of 54 at 0.7 eV and 6.9 at 6.0 eV. For light polarised across c, the ε₂ of the transitions between bands is already over 1 at 0.3 eV, the lowest energy that is looked at, so no onset is given. A clear window, in which it stays under 1 just above the plasmon, is looked for only where the plasmon lies under 5 eV.", "At 633 nm, depending on the polarisation, it reflects 52% across c and 57% along c, a contrast of 5 points.", "The absorption of a small sphere of it in water has no strong, clear peak between 0.5 and 5 eV, but rises to 61 μm² per μm³ by 5 eV. The sphere's plasmon needs ε₁ near −3.5 and a small ε₂.", "From 5.94 eV to 7.79 eV, ε₁ is negative for one polarisation and positive for another, and that is the widest of several such stretches. But to count as hyperbolic it has to be larger in size than ε₂ in both, and no such range is 0.05 eV wide. Within that stretch it comes nearest at 6.36 eV, where ε is 0.94 + 5.5i across c and −1.4 + 6.1i along c."]}, "run_times": {"this_property": ["r²SCAN single point with independent-particle optics (13 atoms, 324 k-points, 162-point k-mesh for the optics, 196 bands, k·p interpolation between the k-points): 2.9 min on 4 vCPUs (AMD EPYC)."]}}